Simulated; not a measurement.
{"formula": "Sr2Ca5Sn3N2", "space_group": "Cmmm", "property": "orbital make-up of the electronic states", "method": {"name": "r²SCAN, with Löwdin's projections of the states", "program": "our DFT code", "known_error": "In our tests on 61 crystals, our DFT code and VASP agreed within 0.05 eV on a centre and 1 point on a share nine times in ten, but another choice of orbitals often changes a share by 10 to 60% of itself, and typically moves a centre by 0.1 eV, or by 0.3 for an early metal's d and 0.7 for a metal's p."}, "notes": ["Our DFT code projects the states on free atoms' orbitals, made orthogonal by Löwdin's method, and our own script averages over energy, so counts and shares are approximate.", "A shell's centre is the mean energy of the middle 80% of its filled states, over all its element's atoms, and its marks are the means around their 10% and 90% points. Its count includes its share of the bonds, so a formally empty shell has one too.", "What a shell has below the lowest energy that is counted, as in the 2s bands of N, O and F, is left out, so its count can be short.", "Energies are from the Fermi level, and states are counted down to −12 eV, or −17 for Sn 5s. A shell may have gaps between its marks, so its centre is a mean and needn't be a level. Weight in a distant band can pull a mark far out, and the centre too.", "Densities of states are of both spins, and are converged to about 5%, except beside narrow peaks and in dips. Those at the Fermi level are averaged over about 0.1 eV, so beside a steep edge they take in its tail.", "The rest of the states lies in shells that aren't named, such as most elements' outer s, or in no orbital, as between the atoms. Most metals' empty p shells aren't projected on, so their neighbours' counts and shares take in part of that weight.", "The empty d shells of Sr and Ca are projected on for the shares, and not for the counts.", "The d shells of Sr and Ca are wide enough to take in part of the neighbours' states, so their weight at the Fermi level can be too high.", "These states are calculated without spin–orbit coupling, which would split Sn 5p."], "caution": "The crystal's structure or ground state is in some doubt; see the notes after the results.", "structure": {"cell": {"a": 4.877, "b": 24.128, "c": 5.194}, "sites": [["Sr", "4i", 0, 0.4017, 0], ["Ca", "2c", 0.5, 0, 0.5], ["Ca", "4j", 0, 0.0972, 0.5], ["Ca", "4j", 0, 0.302, 0.5], ["Sn", "2a", 0, 0, 0], ["Sn", "4i", 0, 0.21, 0], ["N", "4j", 0, 0.3954, 0.5]], "relaxed_in": "r²SCAN", "starting_structure": "a calculated one from the Open Quantum Materials Database"}, "values": {"filled_shells": {"Sn 5s": {"electrons_per_atom": 1.7, "centre_eV": -7.13, "lower_mark_eV": -8.9, "upper_mark_eV": -5.0}, "Sn 5p": {"electrons_per_atom": 3.8, "centre_eV": -1.81, "lower_mark_eV": -3.8, "upper_mark_eV": -0.7}, "N 2p": {"electrons_per_atom": 4.9, "centre_eV": -2.0, "lower_mark_eV": -2.8, "upper_mark_eV": -1.3}}, "states_at_the_fermi_level_per_eV_per_atom": 0.086, "mean_states_per_eV_per_atom_in_ranges_from_the_fermi_level": {"−1.5 to 0 eV": 0.47, "−0.3 to 0 eV": 0.11, "0 to 0.3 eV": 0.085, "0 to 1.5 eV": 0.28}, "shares_at_the_fermi_level_percent": {"Sn 5p": 48, "Ca 3d": 23, "Sr 4d": 10, "Sn 5s": 7, "N 2p": 6, "the rest": 7}, "states_at_the_fermi_level_per_eV_per_atom_of_its_element": {"Sr 4d": 0.05, "Ca 3d": 0.047, "Sn 5s": 0.023, "Sn 5p": 0.17, "N 2p": 0.029}}, "ground_state": {"method": "r²SCAN", "program": "our DFT code", "energy_above_hull_meV_per_atom": 10, "magnetic_order": "none"}, "notes_on_the_results": {"notes": ["Within 1.5 eV of the Fermi level the density of states, per eV and atom and averaged over about 0.1 eV, is highest (1.13) at the lower end of that range. Within 1.5 eV of the Fermi level it is lowest (0.079) at +0.05 eV.", "The remaining notes are on the crystal's structure and ground state.", "The ground state's bands, in r²SCAN, touch or overlap only slightly, and that functional can close a real gap."]}, "run_times": {"this_property": ["Our DFT code, r²SCAN single point with density of states, 2 runs (12 atoms, 448 k-points, 2,548-point k-mesh for the density of states): 57 to 59 s each on 16 vCPUs (AMD EPYC).", "Of these, the runs added for the analysis of the shells (methods run: r²SCAN) used 15 vCPU-minutes.", "Of these, the runs added for the analysis of the Fermi level (methods run: r²SCAN) used 16 vCPU-minutes.", "A calculation may also rest on runs that weren't added for it."]}}